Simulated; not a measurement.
{"formula": "SrMoO3", "space_group": "P-1", "property": "a calculation that gave no result", "of": {"calculation": "the spins' linear response", "settings": {"transition": "Néel", "functional": "r2SCAN"}}, "method": {"name": "the spins' linear response, for the crystal as relaxed in r²SCAN+U (U = 2.7 eV on Mo)", "program": "dft"}, "notes": ["The remaining notes are on the crystal's structure and ground state.", "The gap in r²SCAN+U may be too narrow, but a U on Mo or W can also open a gap in a crystal that is really a metal.", "r²SCAN+U can choose the wrong magnetic order, or give one to a crystal that really has none.", "With a U, an order of the d orbitals can distort a crystal far more than it really does."], "structure": {"cell": {"a": 5.613, "b": 5.619, "c": 5.651, "alpha": 119.44, "beta": 91.23, "gamma": 118.53}, "sites": [["Sr", "2i", 0.2481, 0.4991, 0.7471], ["Mo", "1a", 0, 0, 0], ["Mo", "1f", 0.5, 0, 0.5], ["O", "2i", 0.2064, 0.9775, 0.271], ["O", "2i", 0.2263, 0.4911, 0.2843], ["O", "2i", 0.3131, 0.0542, 0.8034]], "relaxed_in": "r²SCAN+U (U = 2.7 eV on Mo)", "starting_structure": "a calculated one from the Alexandria database"}, "ground_state": {"method": "r²SCAN+U", "program": "dft", "energy_above_hull_meV_per_atom": 0, "magnetic_order": "antiferromagnetic"}, "notes_on_the_results": {"notes": ["The calculation in r²SCAN gave no ordering temperature. The response leaves out the U with which the crystal was relaxed. In this calculation its electrons settled in a metallic state, which is probably not their lowest, so there are no values.", "The remaining notes are on the crystal's structure and ground state.", "The crystal's relaxation began in space group C2/m with 10 atoms in the primitive cell, and didn't keep that symmetry."]}, "run_times": {"this_calculation": ["r²SCAN single point (20 atoms, 64 k-points, spin-polarised, light settings): 18 s on 16 vCPUs (AMD EPYC)."]}}